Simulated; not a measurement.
{"formula": "Eu5Si3O12F", "space_group": "P-1", "property": "a calculation that gave no result", "of": {"calculation": "the analysis of the Fermi level"}, "method": {"name": "the analysis of the Fermi level, for the crystal as relaxed in r²SCAN", "program": "dft"}, "notes": ["The remaining notes are on the crystal's structure and ground state.", "r²SCAN can make the volume of a compound of divalent Eu 5% too small. It also binds trivalent Eu too weakly, by about 0.6 eV for each Eu atom beyond its usual error, in our test against measurement.", "r²SCAN can choose the wrong magnetic order in a metal."], "caution": "The crystal's structure or ground state is in some doubt; see the notes after the results.", "structure": {"cell": {"a": 7.055, "b": 9.547, "c": 9.601, "alpha": 119.79, "beta": 90.61, "gamma": 90.41}, "sites": [["Eu", "2i", 0.0005, 0.1528, 0.34], ["Eu", "2i", 0.236, 0.5057, 0.745], ["Eu", "2i", 0.2507, 0.7456, 0.2555], ["Eu", "2i", 0.2612, 0.253, 0.9882], ["Eu", "2i", 0.4997, 0.8359, 0.6906], ["Si", "2i", 0.2326, 0.8987, 0.0287], ["Si", "2i", 0.2582, 0.1321, 0.6049], ["Si", "2i", 0.2603, 0.4759, 0.3653], ["O", "2i", 0.0572, 0.2264, 0.633], ["O", "2i", 0.0584, 0.8447, 0.1032], ["O", "2i", 0.0943, 0.4414, 0.2327], ["O", "2i", 0.2231, 0.8136, 0.8343], ["O", "2i", 0.2284, 0.3742, 0.4593], ["O", "2i", 0.2305, 0.0961, 0.1187], ["O", "2i", 0.2582, 0.0139, 0.6809], ["O", "2i", 0.2704, 0.6689, 0.4897], ["O", "2i", 0.284, 0.0346, 0.4104], ["O", "2i", 0.4193, 0.2718, 0.696], ["O", "2i", 0.4283, 0.8522, 0.0869], ["O", "2i", 0.4512, 0.4002, 0.2591], ["F", "2i", 0.2525, 0.5104, 0.9957]], "relaxed_in": "r²SCAN", "starting_structure": "a measured one from the Crystallography Open Database"}, "ground_state": {"method": "r²SCAN", "program": "dft", "energy_above_hull_meV_per_atom": 0, "magnetic_order": "ferromagnetic", "kind_of_order_is_decided_in_this_method": false}, "notes_on_the_results": {"notes": ["The DFT code has no result, since this run didn't finish.", "The remaining notes are on the crystal's structure and ground state.", "The crystal's relaxation began in space group P6_3/m with 42 atoms in the primitive cell, and didn't keep that symmetry.", "Its Eu has a moment of about 6 μB, which marks it as trivalent, or nearly so. The real trivalent ion has no moment in its ground state, since its orbital moment, which is left out here, cancels its spin. r²SCAN also puts its one empty majority-spin 4f level at or just above the Fermi level, which closes any real gap or makes it far too narrow.", "The magnetic order is undecided, since the lowest states are too close to rank with confidence.", "The ground state's Fermi level lies less than 0.1 eV above a gap of about 0.4 eV, with 4 electrons between them for every 42 atoms, and less than 0.1 eV below a gap of about 3.2 eV, with 6 holes between them for every 42 atoms. r²SCAN puts europium's filled 4f states too high, which often closes a gap, and then makes its magnetic order unreliable. In that functional the crystal's electrons nearly fill whole bands, so the real one may well be a semiconductor."]}, "run_times": {"this_calculation": ["r²SCAN single point with density of states, with its SCF unconverged, 2 runs (84 atoms, 80 k-points, 288-point k-mesh for the density of states, spin-polarised): 47 to 82 min each on 32 vCPUs (AMD EPYC).", "r²SCAN single point with density of states, out of memory (84 atoms, 80 k-points, 288-point k-mesh for the density of states, spin-polarised): 5 s on 32 vCPUs (AMD EPYC).", "Together these used 69 vCPU-hours."]}}